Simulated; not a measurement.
{"series": "P atoms through sheets with one chalcogen vacancy in the upper face", "what_changes": "the sheet", "about": "These values are gathered from the members' own records, and the series may have further members that aren't given here. A pair of members is compared in the methods that have both. The methods disagree on it if two put it in opposite orders, each by more than any stated margin, and it's otherwise too close to tell if one is within that margin. Signs are counted likewise. A percentage is null where the mean size is within the margin. Agreement between methods doesn't show that they're right.", "quantities": [{"quantity": "the barrier for one neutral atom to pass through, from where it lands on the upper face (0 where it falls into the opening; a low one can hide a deep trap, as it leaves out the energy to get away), in eV", "methods_and_checks": ["Plane-wave PAW DFT in VASP 6.6.1, on a neutral, free-standing sheet. r²SCAN+rVV10 (in TaS₂ and NbS₂, rev-vdW-DF2) relaxed the minima and paths, which the learned potential PET-MAD-S 1.6 proposed, and the other functionals are single points at its structures. Energies are static, with no zero-point terms. This kind missed its only measured barrier: r²SCAN+rVV10 gives 4.2 eV for H through flat graphene, four times the 1.0 eV that one lab infers for it (Sun et al., arXiv:1912.09220), perhaps of another process. H's binding to graphene is within 3% of a value inferred from its lifetime on graphite, and Si's bond in graphene's vacancy within 4% of its imaged length. Six of seven observed sites or moments are right. The exception is H on h-BN, which is seen on B in a thin film, and here rests unbonded. Nothing is checked for the chalcogenides, or for a barrier at a defect. The search can miss a lower path or minimum. Two random cases that were searched again, harder and from another seed, gave the same within 1 meV, which is too few to say how often. The cell's size is still untested for atoms. The other functionals are at the main one's lattice constant, so part of their spread is strain. In graphene and h-BN, RPBE gains about 0.8 eV for each Å by which the sheet's bonds lengthen in all, which can be most of a low barrier, and rev-vdW-DF2 a third of that. "], "members": [{"member": "monolayer 1H-MoS₂", "note": "In r²SCAN+rVV10 the top lies 0.5 eV over the free atom, so a landed atom leaves the sheet more easily than it passes, unless leaving has as high a barrier, which wasn't calculated. In r²SCAN+rVV10 the cell's moment is 1 μB at the upper landing and 3 at the top, so the barrier assumes that the spin changes freely on the way.", "r²SCAN+rVV10": 4.97, "HSE06+D3(BJ)": 5.2, "rev-vdW-DF2": 4.81, "RPBE+D3(0)": 4.73}, {"member": "monolayer 1H-WSe₂", "note": "In r²SCAN+rVV10 the top lies 0.9 eV over the free atom, so a landed atom leaves the sheet more easily than it passes, unless leaving has as high a barrier, which wasn't calculated. The top isn't a saddle, but the lowest point nearby at which the states of 1 and 3 μB cross in r²SCAN+rVV10, so this path changes its total spin there, and no rate is given. Only those two were calculated there. Each functional's energy is the mean of the two, with the weights at which r²SCAN+rVV10's forces cancel, and the top's moments, gaps and charge are those of the state of 3 μB.", "r²SCAN+rVV10": 5.79, "HSE06+D3(BJ)": 5.99, "rev-vdW-DF2": 5.58, "RPBE+D3(0)": 5.55}, {"member": "monolayer 1H-WS₂", "note": "There is no barrier to give, as no path gave a reliable top. The roughly relaxed images of a path with no reliable top rise to about 5.6 eV over the upper landing, in r²SCAN+rVV10 on the quicker settings, though they may have skipped a higher point, or lie over a lower way."}], "agreement": {"margin": 0.1, "all methods": {"on_each_member's_sign": {"agree": 2, "disagree": 0}, "on_each_pair's_order": {"agree": 1, "disagree": 0}}, "HSE06+D3(BJ) against r²SCAN+rVV10": {"on_each_member's_sign": {"agree": 2, "disagree": 0}, "on_each_pair's_order": {"agree": 1, "disagree": 0}, "mean_difference": 0.215, "mean_absolute_difference_as_percent_of_the_mean_size": 4.0, "mean_absolute_difference_in_changes_between_members_as_percent_of_their_mean_size": 3.7}, "rev-vdW-DF2 against r²SCAN+rVV10": {"on_each_member's_sign": {"agree": 2, "disagree": 0}, "on_each_pair's_order": {"agree": 1, "disagree": 0}, "mean_difference": -0.185, "mean_absolute_difference_as_percent_of_the_mean_size": 3.4, "mean_absolute_difference_in_changes_between_members_as_percent_of_their_mean_size": 6.1}, "RPBE+D3(0) against r²SCAN+rVV10": {"on_each_member's_sign": {"agree": 2, "disagree": 0}, "on_each_pair's_order": {"agree": 1, "disagree": 0}, "mean_difference": -0.24, "mean_absolute_difference_as_percent_of_the_mean_size": 4.5, "mean_absolute_difference_in_changes_between_members_as_percent_of_their_mean_size": 0.0}}}, {"quantity": "the atom's binding energy in the deepest minimum that was found at the opening with the sheet's atoms in their places, from the free atom (positive where it binds), in eV", "methods_and_checks": ["Plane-wave PAW DFT in VASP 6.6.1, on a neutral, free-standing sheet. r²SCAN+rVV10 (in TaS₂ and NbS₂, rev-vdW-DF2) relaxed the minima and paths, which the learned potential PET-MAD-S 1.6 proposed, and the other functionals are single points at its structures. Energies are static, with no zero-point terms. This kind missed its only measured barrier: r²SCAN+rVV10 gives 4.2 eV for H through flat graphene, four times the 1.0 eV that one lab infers for it (Sun et al., arXiv:1912.09220), perhaps of another process. H's binding to graphene is within 3% of a value inferred from its lifetime on graphite, and Si's bond in graphene's vacancy within 4% of its imaged length. Six of seven observed sites or moments are right. The exception is H on h-BN, which is seen on B in a thin film, and here rests unbonded. Nothing is checked for the chalcogenides, or for a barrier at a defect. The search can miss a lower path or minimum. Two random cases that were searched again, harder and from another seed, gave the same within 1 meV, which is too few to say how often. The cell's size is still untested for atoms. The other functionals are at the main one's lattice constant, so part of their spread is strain. In graphene and h-BN, RPBE gains about 0.8 eV for each Å by which the sheet's bonds lengthen in all, which can be most of a low barrier, and rev-vdW-DF2 a third of that. "], "members": [{"member": "monolayer 1H-MoS₂", "r²SCAN+rVV10": 4.46, "HSE06+D3(BJ)": 5.0, "rev-vdW-DF2": 4.57, "RPBE+D3(0)": 4.25}, {"member": "monolayer 1H-WSe₂", "r²SCAN+rVV10": 4.88, "HSE06+D3(BJ)": 5.34, "rev-vdW-DF2": 5.0, "RPBE+D3(0)": 4.74}, {"member": "monolayer 1H-WS₂", "r²SCAN+rVV10": 4.52, "HSE06+D3(BJ)": 5.01, "rev-vdW-DF2": 4.61, "RPBE+D3(0)": 4.33}], "agreement": {"margin": 0.1, "all methods": {"on_each_member's_sign": {"agree": 3, "disagree": 0}, "on_each_pair's_order": {"agree": 2, "disagree": 0, "too_close_to_tell": 1}}, "HSE06+D3(BJ) against r²SCAN+rVV10": {"on_each_member's_sign": {"agree": 3, "disagree": 0}, "on_each_pair's_order": {"agree": 2, "disagree": 0, "too_close_to_tell": 1}, "mean_difference": 0.497, "mean_absolute_difference_as_percent_of_the_mean_size": 10.8, "mean_absolute_difference_in_changes_between_members_as_percent_of_their_mean_size": 19.0}, "rev-vdW-DF2 against r²SCAN+rVV10": {"on_each_member's_sign": {"agree": 3, "disagree": 0}, "on_each_pair's_order": {"agree": 2, "disagree": 0, "too_close_to_tell": 1}, "mean_difference": 0.107, "mean_absolute_difference_as_percent_of_the_mean_size": 2.3, "mean_absolute_difference_in_changes_between_members_as_percent_of_their_mean_size": 7.1}, "RPBE+D3(0) against r²SCAN+rVV10": {"on_each_member's_sign": {"agree": 3, "disagree": 0}, "on_each_pair's_order": {"agree": 2, "disagree": 0, "too_close_to_tell": 1}, "mean_difference": -0.18, "mean_absolute_difference_as_percent_of_the_mean_size": 3.9, "mean_absolute_difference_in_changes_between_members_as_percent_of_their_mean_size": 16.7}}}]}